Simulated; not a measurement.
{"formula": "MgF2", "space_group": "P4_2/mnm", "property": "Seebeck coefficient against doping and temperature", "of": {"carriers": "holes"}, "method": {"name": "Boltzmann equation at a constant relaxation time, on r²SCAN's bands with spin–orbit coupling", "program": "The DFT code and BoltzTraP2 26.3.1", "known_error": "In our only tests with gaps over 1 eV in r²SCAN, on three oxides and TiCoSb, whose gaps reach 2.2 eV, it fell short of all 14 measured coefficients, typically by a third."}, "notes": ["BoltzTraP2 interpolated the bands from 104 k-points that symmetry leaves distinct, and misses further points near the edges by about 1 meV.", "Each mass is that of one parabolic band with as many holes and the same conductivity or Seebeck coefficient.", "The values without an axis are for grains of all orientations side by side.", "While one sign of carrier conducts, the coefficient depends on how the relaxation time changes with energy, and not on its length. The second set of values has scattering in proportion to the density of states, which in doped crystals missed measurements by more, nearly always falling short, and sometimes had the wrong sign.", "Doping only moves the Fermi level in the static crystal's bands, which is crude at 10²¹ per cm³. Phonon drag and polarons are left out, and whether the crystal can be so doped or so heated isn't calculated.", "The remaining notes are on the crystal's structure and ground state.", "The gap of a halide in r²SCAN is typically 25 to 35% too narrow, by our tests."], "caution": "Some of these results are doubtful; see the notes after them.", "values": {"net_doping_per_cm3": [1e+18, 1e+19, 1e+20, 1e+21], "seebeck_coefficient_microvolt_per_K": {"300 K": [639, 441, 248, 91], "600 K": [738, 540, 344, 167], "900 K": [812, 614, 417, 232]}, "seebeck_coefficient_with_scattering_by_density_of_states_microvolt_per_K": {"300 K": [582, 385, 196, 50], "600 K": [672, 474, 278, 100], "900 K": [728, 530, 332, 144]}, "seebeck_coefficient_by_axis_microvolt_per_K": {"a": {"300 K": [639, 441, 248, 90], "600 K": [736, 538, 342, 164], "900 K": [807, 609, 412, 227]}, "c": {"300 K": [639, 442, 249, 94], "600 K": [744, 546, 350, 174], "900 K": [823, 625, 428, 244]}}, "conductivity_over_relaxation_time_1e18_per_ohm_m_s": {"300 K": [0.0086, 0.085, 0.84, 7.6], "600 K": [0.0075, 0.075, 0.74, 6.8], "900 K": [0.0063, 0.063, 0.63, 5.9]}, "conductivity_over_relaxation_time_by_axis_1e18_per_ohm_m_s": {"a": {"300 K": [0.009, 0.09, 0.89, 8.0], "600 K": [0.0078, 0.078, 0.78, 7.1], "900 K": [0.0065, 0.065, 0.64, 6.0]}, "c": {"300 K": [0.0077, 0.076, 0.76, 6.9], "600 K": [0.0069, 0.069, 0.68, 6.4], "900 K": [0.006, 0.06, 0.6, 5.7]}}, "fermi_level_below_the_valence_band_top_eV": {"300 K": [-0.13, -0.07, 0.0, 0.1], "600 K": [-0.31, -0.2, -0.07, 0.08], "900 K": [-0.53, -0.35, -0.17, 0.02]}, "conductivity_mass_in_electron_masses": {"300 K": [3.3, 3.3, 3.3, 3.7], "600 K": [3.8, 3.8, 3.8, 4.1], "900 K": [4.4, 4.4, 4.5, 4.8]}, "seebeck_mass_in_electron_masses": {"300 K": [3.1, 3.1, 3.1, 3.2], "600 K": [3.3, 3.3, 3.4, 3.6], "900 K": [3.9, 3.9, 4.0, 4.2]}, "highest_power_factor_over_relaxation_time_1e10_W_per_m_K2_s": {"300 K": 6.8, "600 K": 19, "900 K": 32}, "doping_at_that_power_factor_per_cm3": {"300 K": 4e+20, "600 K": 1e+21, "900 K": 1e+21}, "seebeck_coefficient_at_that_power_factor_microvolt_per_K": {"300 K": 138, "600 K": 167, "900 K": 232}, "gap_of_these_bands_eV": 8.07}, "structure": {"cell": {"a": 4.622, "c": 3.047}, "sites": [["Mg", "2a", 0, 0, 0], ["F", "4f", 0.3029, 0.3029, 0]], "relaxed_in": "r²SCAN", "starting_structure": "a measured one from the Crystallography Open Database"}, "ground_state": {"method": "r²SCAN", "program": "dft", "energy_above_hull_meV_per_atom": 0, "magnetic_order": "none"}, "notes_on_the_results": {"notes": ["The bands have a gap of 8.07 eV, against a gap of 8.07 eV without spin–orbit coupling.", "Within 0.3 eV of their top, the valence bands have maxima at Γ (one valley) and at Γ (one valley, 0.29 eV lower).", "The highest power factor is sought among the dopings of 10¹⁷ to 10²¹ per cm³ that give the coefficient the carriers' own sign, and leave the Fermi level within 0.5 eV of the gap. At 600 and 900 K it is still rising at one of those limits."]}, "run_times": {"this_property": ["r²SCAN+SOC single point with band energies, 3 runs (6 atoms, 128 k-points): from 12 s (bands at 17 k-points) to 22 s (bands at 70 k-points) on 4 vCPUs (AMD EPYC), summing to 50 s.", "BoltzTraP2, band interpolation and Boltzmann transport (6 atoms, 7 bands, 104 irreducible k-points): 6 s on 4 vCPUs (AMD EPYC).", "BoltzTraP2, band interpolation and search for valleys (6 atoms, 7 bands, 104 irreducible k-points): 3 s on 4 vCPUs (AMD EPYC).", "Together these used 3.9 vCPU-minutes."]}}